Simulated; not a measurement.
{"material": "amorphous SiO₂/largely crystalline HfO₂ with an oxide layer of Ca", "family": "dipole layers between amorphous silica and largely crystalline hafnia", "design": {"dopant": "Ca", "codopant": null, "share": 50}, "added_cations_1e14_per_cm2": {"Ca": 7.26}, "method": "Learned potentials made this structure. NEP89 quenched the two films, and PET-MAD relaxed them, and then, with every mass set to 25 u, melted the middle of the stack at 5000 K, held it at 3200 K for 4.5 ps, cooled it to 1400 K in 9 ps and then to 100 K, and relaxed it. r²SCAN at 500 eV (PAW, Γ point, dipole correction) then relaxed it for up to 12 steps, towards 0.12 eV/Å. Atoms tagged 0 stayed where the potentials put them, and those tagged 2 moved as one body. The undoped stacks' and crystalline oxides' values were calculated beforehand in the DFT code, with the same PAW files. A threshold shift is the vacuum step of a blank, which is the same stack with a layer of HfO₂, less this stack's.", "check_against_measurements": "This method missed its check: for six elements, differences between mean shifts were 0.32 V off, where 0.25 was allowed and predicting no change gives 0.44. That supports a large change's direction, and not its size. The other quantities are unchecked. No measured shift was compared for Ca.", "limits": "There is no silicon channel, gate metal or fixed charge, and the layer was put at the interface by hand. The potentials have no explicit long-range electrostatics. PET-MAD's energies favour large dipoles more than r²SCAN's do, so it probably exaggerates differences between layers. The slab's free faces can set its gap. The melt's height is fixed by an assumed volume for each oxide, which the added thickness mostly repeats.", "note": "This is one small glass. Its step scatters from glass to glass by 0.6 to 1.2 V, depending on the layer, so only the mean of many is a prediction. A state's shares are as the DFT code divides it among the atoms, and another division would give other shares.", "zero_of_the_shifts": "The blank only adds HfO₂ to HfO₂, which should shift nothing, yet its vacuum step lies 0.26 ± 0.05 V from that of the stack with no layer, for an unknown cause. So the zero of these shifts is unsure by about that much, and those from the blank were mostly more negative than the measured ones.", "threshold_shift_of_all_cells_V": {"mean": -0.842, "standard_error": 0.079, "cells": 128, "mean_from_the_stack_with_no_layer": -0.578}, "r2SCAN": {"vacuum_step_hafnia_less_silica_eV": -0.685, "slab_gap_eV": 4.202, "highest_filled_state_shares": {"O": 0.96, "Si": 0.0, "Hf": 0.04, "Ca": 0.0}, "lowest_empty_state_shares": {"O": 0.4, "Si": 0.0, "Hf": 0.59, "Ca": 0.01}, "threshold_shift_V": -0.808, "largest_force_left_eV_per_angstrom": 0.118, "dopants": {"Ca": {"effective_coordination_number": 4.69, "oxygen_bond_angstrom": 2.362, "share_of_its_oxygens_on_Si": 0.42, "share_of_its_oxygens_on_Hf": 0.68}}, "Si_O_Si_bridges": 42, "oxygens_on_one_Si": 12, "O_O_bonds": 0}, "HSE06_on_that_structure": {"vacuum_step_hafnia_less_silica_eV": -0.791, "slab_gap_eV": 5.261}, "structure_from_the_learned_potentials": {"cell_angstrom": [10.5, 10.5, 29.0], "elements": "O Si Si O O Si Si O O Si O O Si O O O O O Si O O O O O O O O O Si O O Si O O O Si Si O O O Si O O O Si O O Si O O Si Si Si O Si O O O O Si O O Si Si Si O Si Si O O O O Hf Hf O Hf Hf O O O Hf Hf O O O O O O O O O O Hf O O O Hf Hf Hf O O O O O O Hf O Hf O O O O O O O O O Hf Hf Hf O O O Hf O O O Hf O O Hf Hf Hf O O Hf O O Hf O O Hf O Hf Ca O Ca Ca Ca O Ca O Ca O Ca O Ca O O O", "tags": "1000101111101001001100001010101011101111000010000101110001101010001001101211121122121222121222211212211122211212112222212111111212112122221111221111111111111111", "positions_angstrom": [[10.221, 10.421, 10.341], [2.773, 7.508, 6.299], [5.548, 6.995, 7.103], [3.584, 1.217, 8.044], [2.839, 0.41, 10.479], [3.217, 6.475, 8.81], [0.081, 4.878, 10.776], [3.781, 0.74, 15.104], [4.896, 9.732, 9.339], [5.765, 6.79, 13.957], [7.569, 2.604, 9.453], [2.497, 7.604, 7.899], [2.935, 10.064, 11.874], [8.548, 8.969, 6.141], [0.393, 4.509, 6.878], [6.457, 8.133, 13.278], [6.854, 7.806, 7.615], [10.115, 5.268, 9.241], [4.127, 0.609, 9.434], [2.301, 0.603, 12.998], [9.142, 8.653, 8.712], [6.147, 5.694, 6.342], [2.276, 0.732, 5.912], [8.913, 0.657, 7.678], [0.641, 6.29, 11.51], [10.33, 0.14, 5.534], [1.121, 1.352, 15.185], [8.212, 4.478, 7.585], [2.241, 0.319, 14.657], [4.796, 1.503, 5.762], [1.185, 3.776, 10.991], [2.027, 4.667, 6.832], [3.029, 6.802, 10.386], [9.262, 0.288, 17.033], [5.027, 1.883, 10.048], [0.05, 9.358, 9.132], [5.989, 3.107, 9.56], [2.119, 8.643, 11.987], [8.503, 9.5, 12.284], [5.712, 5.768, 12.671], [6.69, 4.342, 7.042], [7.545, 0.778, 5.418], [4.416, 7.71, 6.147], [2.776, 3.269, 6.422], [8.877, 0.197, 11.234], [5.593, 3.934, 8.185], [2.401, 5.958, 5.864], [9.656, 5.201, 7.693], [9.346, 6.672, 7.082], [8.968, 1.653, 11.954], [8.824, 0.057, 6.146], [5.808, 4.174, 12.351], [7.697, 9.178, 13.736], [0.884, 8.182, 9.793], [1.202, 10.078, 6.239], [2.55, 5.073, 8.32], [4.798, 6.534, 8.464], [9.176, 4.394, 11.507], [5.863, 4.198, 10.738], [6.364, 1.635, 6.175], [7.157, 3.349, 12.874], [6.475, 1.238, 7.757], [8.779, 3.199, 12.52], [3.366, 1.736, 6.529], [7.773, 1.135, 8.741], [0.888, 9.844, 7.83], [1.627, 7.46, 10.994], [8.456, 7.984, 7.407], [6.737, 3.186, 5.93], [4.578, 3.383, 13.048], [7.708, 0.164, 10.06], [1.851, 8.677, 5.646], [1.469, 8.77, 19.297], [4.655, 2.214, 23.156], [6.575, 0.484, 17.191], [6.155, 3.662, 18.093], [8.527, 7.926, 19.636], [2.904, 1.066, 23.58], [4.294, 9.638, 17.55], [7.12, 0.128, 14.148], [2.902, 10.132, 22.053], [6.407, 10.13, 22.051], [6.193, 4.772, 19.879], [4.654, 3.467, 21.574], [1.468, 7.32, 17.724], [6.407, 8.757, 23.521], [9.905, 8.756, 23.532], [8.165, 8.719, 21.57], [1.846, 9.315, 15.046], [2.902, 6.318, 23.582], [4.895, 2.265, 18.724], [4.655, 0.743, 21.765], [9.902, 4.876, 22.057], [8.154, 5.995, 21.762], [6.405, 1.065, 23.579], [10.417, 7.356, 19.727], [7.949, 0.46, 18.569], [4.654, 7.465, 23.153], [0.244, 4.211, 15.401], [1.146, 8.719, 21.57], [8.157, 3.469, 21.573], [9.389, 9.738, 19.676], [2.042, 4.211, 14.693], [7.957, 4.823, 17.441], [1.153, 0.746, 21.764], [2.901, 4.878, 22.06], [4.653, 5.992, 21.767], [8.187, 6.442, 16.24], [2.65, 1.723, 17.512], [6.406, 3.507, 23.527], [7.817, 2.449, 18.697], [8.156, 0.746, 21.761], [2.851, 4.913, 19.842], [8.472, 7.833, 17.659], [1.153, 3.468, 21.577], [2.9, 8.758, 23.521], [6.404, 6.317, 23.58], [8.156, 2.213, 23.155], [6.404, 4.879, 22.056], [0.689, 1.263, 17.216], [4.655, 8.717, 21.57], [0.254, 2.136, 18.978], [6.712, 6.02, 15.022], [9.495, 3.595, 18.465], [9.793, 2.798, 16.541], [10.01, 4.879, 19.889], [6.042, 7.523, 19.327], [8.156, 7.465, 23.152], [6.517, 10.092, 19.878], [9.9, 3.505, 23.531], [4.757, 9.151, 19.405], [1.163, 5.781, 19.034], [1.151, 7.466, 23.154], [2.928, 10.145, 19.964], [9.901, 6.313, 23.582], [9.904, 10.127, 22.055], [9.904, 1.062, 23.582], [1.152, 5.993, 21.766], [4.685, 6.008, 19.417], [4.794, 5.194, 17.615], [8.506, 8.372, 14.869], [4.575, 1.143, 17.028], [2.904, 3.508, 23.532], [1.153, 2.212, 23.159], [5.62, 8.448, 10.854], [4.349, 6.9, 14.69], [2.22, 3.046, 12.7], [3.22, 8.083, 16.25], [5.272, 1.112, 13.384], [9.608, 3.343, 13.898], [4.211, 4.529, 15.349], [9.917, 6.016, 15.482], [2.726, 2.356, 19.676], [5.663, 2.826, 16.212], [10.354, 8.748, 16.209], [0.684, 4.614, 17.533], [7.95, 1.623, 15.624], [1.116, 9.893, 17.781], [3.281, 7.6, 19.428], [4.484, 9.842, 12.223]]}, "structure_after_r2SCAN": {"cell_angstrom": [10.5, 10.5, 29.0], "elements": "O Si Si O O Si Si O O Si O O Si O O O O O Si O O O O O O O O O Si O O Si O O O Si Si O O O Si O O O Si O O Si O O Si Si Si O Si O O O O Si O O Si Si Si O Si Si O O O O Hf Hf O Hf Hf O O O Hf Hf O O O O O O O O O O Hf O O O Hf Hf Hf O O O O O O Hf O Hf O O O O O O O O O Hf Hf Hf O O O Hf O O O Hf O O Hf Hf Hf O O Hf O O Hf O O Hf O Hf Ca O Ca Ca Ca O Ca O Ca O Ca O Ca O O O", "tags": "1000101111101001001100001010101011101111000010000101110001101010001001101211121122121222121222211212211122211212112222212111111212112122221111221111111111111111", "positions_angstrom": [[10.259, 10.509, 10.258], [2.773, 7.508, 6.299], [5.548, 6.995, 7.103], [3.584, 1.217, 8.044], [2.929, 0.229, 10.345], [3.217, 6.475, 8.81], [0.082, 4.929, 10.785], [4.081, 0.842, 14.953], [5.107, 9.779, 9.198], [5.956, 6.879, 13.888], [7.582, 2.6, 9.449], [2.497, 7.604, 7.899], [3.127, 9.992, 11.782], [8.548, 8.969, 6.141], [0.393, 4.509, 6.878], [6.63, 8.235, 13.215], [6.854, 7.806, 7.615], [10.115, 5.268, 9.241], [4.215, 0.569, 9.368], [2.605, 0.639, 12.85], [9.142, 8.653, 8.712], [6.147, 5.694, 6.342], [2.276, 0.732, 5.912], [8.913, 0.657, 7.678], [0.614, 6.338, 11.534], [10.33, 0.14, 5.534], [1.45, 1.511, 14.964], [8.212, 4.478, 7.585], [2.547, 0.422, 14.512], [4.796, 1.503, 5.762], [1.165, 3.818, 11.048], [2.027, 4.667, 6.832], [2.978, 6.738, 10.375], [9.628, 0.484, 16.842], [5.05, 1.872, 10.049], [0.05, 9.358, 9.132], [5.998, 3.112, 9.556], [2.232, 8.634, 11.987], [8.642, 9.553, 12.221], [5.933, 5.821, 12.634], [6.69, 4.342, 7.042], [7.545, 0.778, 5.418], [4.416, 7.71, 6.147], [2.776, 3.269, 6.422], [8.975, 0.282, 11.212], [5.593, 3.934, 8.185], [2.401, 5.958, 5.864], [9.656, 5.201, 7.693], [9.346, 6.672, 7.082], [9.074, 1.733, 11.915], [8.824, 0.057, 6.146], [5.893, 4.236, 12.327], [7.83, 9.302, 13.688], [0.875, 8.213, 9.841], [1.202, 10.078, 6.239], [2.55, 5.073, 8.32], [4.798, 6.534, 8.464], [9.15, 4.479, 11.466], [5.89, 4.216, 10.713], [6.364, 1.635, 6.175], [7.206, 3.328, 12.814], [6.475, 1.238, 7.757], [8.837, 3.277, 12.487], [3.366, 1.736, 6.529], [7.773, 1.135, 8.741], [0.888, 9.844, 7.83], [1.651, 7.468, 11.015], [8.456, 7.984, 7.407], [6.737, 3.186, 5.93], [4.649, 3.486, 13.029], [7.733, 0.178, 10.088], [1.851, 8.677, 5.646], [1.8, 9.026, 19.13], [5.028, 2.456, 22.977], [6.944, 0.706, 17.017], [6.493, 3.85, 17.935], [8.904, 8.146, 19.511], [3.277, 1.307, 23.401], [4.676, 9.85, 17.38], [7.261, 0.268, 14.014], [3.275, 10.373, 21.873], [6.781, 10.372, 21.872], [6.546, 4.988, 19.691], [5.028, 3.709, 21.395], [1.753, 7.564, 17.558], [6.78, 8.999, 23.342], [10.278, 8.998, 23.353], [8.539, 8.961, 21.39], [2.136, 9.435, 14.914], [3.276, 6.56, 23.402], [5.252, 2.432, 18.568], [5.028, 0.984, 21.586], [10.276, 5.118, 21.878], [8.528, 6.237, 21.582], [6.779, 1.307, 23.4], [10.777, 7.568, 19.594], [8.322, 0.654, 18.378], [5.028, 7.706, 22.974], [0.397, 4.49, 15.278], [1.52, 8.96, 21.39], [8.53, 3.711, 21.393], [9.811, 9.955, 19.514], [2.163, 4.4, 14.563], [8.298, 5.011, 17.275], [1.527, 0.988, 21.584], [3.275, 5.12, 21.88], [5.027, 6.234, 21.587], [8.425, 6.7, 16.141], [3.007, 2.013, 17.286], [6.78, 3.748, 23.348], [8.164, 2.637, 18.547], [8.53, 0.987, 21.581], [3.193, 5.147, 19.662], [8.801, 8.072, 17.55], [1.527, 3.709, 21.398], [3.274, 9.0, 23.341], [6.778, 6.559, 23.4], [8.53, 2.454, 22.975], [6.778, 5.12, 21.877], [1.048, 1.503, 17.023], [5.029, 8.959, 21.39], [0.618, 2.364, 18.798], [6.94, 6.203, 14.97], [9.822, 3.804, 18.328], [10.12, 2.991, 16.407], [10.368, 5.104, 19.722], [6.376, 7.727, 19.142], [8.53, 7.706, 22.973], [6.913, 10.279, 19.693], [10.274, 3.746, 23.351], [5.128, 9.363, 19.234], [1.496, 6.017, 18.859], [1.524, 7.707, 22.974], [3.294, 10.371, 19.784], [10.275, 6.555, 23.402], [10.278, 10.368, 21.875], [10.278, 1.303, 23.402], [1.526, 6.235, 21.586], [5.027, 6.215, 19.238], [5.105, 5.364, 17.46], [8.669, 8.566, 14.829], [4.924, 1.345, 16.85], [3.278, 3.749, 23.353], [1.527, 2.453, 22.98], [6.164, 8.773, 10.735], [4.533, 6.978, 14.601], [2.291, 3.074, 12.717], [3.542, 8.277, 16.166], [5.429, 1.217, 13.169], [9.66, 3.462, 13.86], [4.332, 4.641, 15.297], [10.144, 6.32, 15.335], [3.088, 2.589, 19.492], [5.964, 3.019, 16.059], [10.665, 8.922, 16.084], [0.958, 4.885, 17.342], [8.264, 1.805, 15.433], [1.499, 10.146, 17.601], [3.633, 7.833, 19.2], [4.696, 9.824, 12.064]]}, "run_times": ["melt and quench of 2 cells with the learned potential PET-MAD, 64 runs (160 atoms): 2,224 to 5,007 s each on 4 vCPUs (AMD EPYC, Intel Xeon).", "r²SCAN relaxation, 128 runs (160 atoms): 94 to 841 s each on 16 vCPUs (AMD EPYC, Intel Xeon).", "HSE06 single point, 4 runs (160 atoms): 440 to 697 s each on 16 vCPUs (AMD EPYC, Intel Xeon)."]}